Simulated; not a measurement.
{"defect": "Hf in place of In", "place": "1.6 Å into the amorphous In₂O₃ from interface 1, amorphous In₂O₃ under amorphous HfO₂", "stack": "amorphous HfO₂ on amorphous In₂O₃", "series": ["Hf on the In site of amorphous In₂O₃ in a stack of amorphous HfO₂ on amorphous In₂O₃, by its depth at interface 1, amorphous In₂O₃ under amorphous HfO₂"], "model": "The clean cell has 250 atoms and is 11.0 × 11.0 Å in the plane. It repeats 14 Å of amorphous In₂O₃ and 12 Å of amorphous HfO₂, with no vacuum. The periodic stack has 14 Å of amorphous In₂O₃ and 12 Å of amorphous HfO₂, with two abrupt interfaces and no hydrogen. Both glasses were melted and quenched together, with walls to keep their cations from mixing, on the learned potential NEP89, and then annealed on the learned potential PET-MAD, while a restraint kept the layers from polarising along the normal. This one was chosen from 8 that r²SCAN relaxed, by their energies, gaps, built-in fields and odd coordinations. r²SCAN aged it by keeping whichever of 420 local disturbances lowered it without ordering the glass further, and relaxed its atoms and its period at a fixed area. It is one model of many possible local structures.", "method": "Plane-wave PAW DFT in our DFT code, with waves that fade out about a cutoff of 510 eV and end at 561, the one k-point (¼, ¼, ¼) and 0.01 eV of Gaussian smearing. The meta-GGA r²SCAN and the screened hybrid HSE06 each relaxed all the atoms, at a fixed lattice. The learned potential PET-MAD, which knows no charge, relaxed 44 starts near this site and proposed 10 forms. Rough neutral single points, and then the relaxed states' orbitals, suggested which charges could be stable with the Fermi level between about -0.3 and 3.6 eV on HSE06's scale below. No charge past ±4 was tried, nor past ±2 in a cell that differs from the clean one only by an O atom or an added H. r²SCAN relaxed the likeliest forms, and some that were built by rule, with the charge +1 or 0. In each charge that it held, it also relaxed any new form among the lowest two that another learned potential found from those forms and 32 or more distortions. That search had two rounds, whose starts and forms are counted together, repeats included. The second had more and other distortions, and handed up to twice as many forms to r²SCAN. HSE06 relaxed the lowest of them and further starts, with the charge +1 or 0. Each charge's lowest state was then solved again, in every functional, with a free spin and a search for lower electronic states. A charge counts only if it stays at the defect. Its periodic images are removed by this study's own solution of Komsa and Pasquarello's model, with a Gaussian charge and a fitted dipole between layers of calculated permittivity, lined up at the far atoms. As a check, HSE06 relaxed each state again in a cell of twice the area, without that search. A layer's band edges are calculated apart, in the same functional on a k-mesh, and lined up by the potential at its inner atoms. They are the bulk material's, and lack a thin layer's confinement, though a monolayer's are those of the lone sheet. A crystal's have r²SCAN's shift from spin–orbit coupling, which nothing else has, and a glass's lie in the tails of its bands. No energy has vibrations or temperature.", "known_errors": "Against 10 measured levels of dangling bonds at Si and SiC under SiO₂, HSE06 was 0.58 eV off on average (28% of the gap). That failed our check, as it did no better between like cases than predicting no change. On Si its +1/0 levels were on average 0.31 eV too low (28%), and its 0/−1 levels 0.13 eV too high (12%). On SiC those of a C adatom over a second-layer C, which may not be the measured centre, were 2.01 eV too high (62%). Against 46 measured levels of main-group defects in bulk crystals, placed in the middle of such stacks' channels, HSE06 gave a value for 43, and was 0.13 eV off on average (7% of the gap). That missed our marks, but beat predicting no change between like cases. Against 24 measured levels of transition metals placed likewise, HSE06 was 0.18 eV off on average (13% of the gap). That passed our check. Against 9 measured levels in insulators, which are less surely assigned, HSE06 gave a value for 7, and was 0.54 eV off on average (8% of the insulator's calculated gap), mostly too low. That missed our marks, but beat predicting no change between like cases. Against 36 measured valence offsets at insulators, HSE06 was 0.73 eV off on average (36% of their size), mostly too low. That missed our marks, but beat predicting no change between like cases. HSE06's isotropic hyperfine couplings were a median of 22% from 9 measured ones. That missed our marks, but beat predicting no change between like cases. A 4×4 k-mesh moved r²SCAN's formation energies of seven defects by up to 0.03 eV (about 1%) in a stack on Si that is 12 Å wide, and a Si vacancy's by 0.18 eV (about 5%) in one of 11 Å. The search for forms had one round unless the method says two, and it can miss a lower one, above all in a glass. After one round, a harder search put some charge over 0.1 eV lower in r²SCAN in 18 of 70 random defects, by 0.55 eV on average (19% of those formation energies) and up to 1.3. After two, a third round did so in 8 of 50 others, by 0.47 eV on average (23% of those formation energies) and up to 1.0. A state with fewer than two unpaired electrons had our DFT code's light search for lower electronic states, and its standard one lowered none of 180 such states. In 139 defects, VASP's r²SCAN levels on the same structures differed by 0.02 eV on average (0.8% of the first layer's HSE06 gap).", "notes": ["None of the other charges that were tried gave HSE06 a deep level in that range. This cell can't show a shallow level."], "conventions": "Edges, levels and orbitals count from each functional's own valence edge of amorphous In₂O₃, where that layer comes nearest to the defect. A formation energy has the Fermi level there, and exchanges atoms with hcp Hf and tetragonal In. A solid element has its r²SCAN structure, a dense k-mesh, and no spin unless it's Cr, Mn, Fe, Co or Ni. A hybrid's energy for a metal is a doubtful zero, as the program often warned there of an unstable state, and its search lowered Co and Ni by 0.1 to 0.3 eV an atom. Atoms keep their numbers in the clean stack. The near atoms' places count from the defect's centre, with z across the layers. Each is at its periodic image nearest that, so a bond may cross the cell's edge. An IAO charge is an atom's charge in our DFT code's intrinsic atomic orbitals.", "the_site_in_the_clean_stack_in_HSE06": {"atoms": [{"atom": "In18", "bonds_angstrom": ["O 2.065", "O 2.083", "O 2.123", "O 2.220", "O 2.229", "O 2.288"], "iao_charge": 1.2}]}, "band_edges_eV": {"HSE06": {"amorphous In₂O₃": {"valence": 0.0, "conduction": 2.04}, "amorphous HfO₂": {"valence": -0.27, "conduction": 5.28}}, "HISS": {"amorphous In₂O₃": {"valence": 0.0, "conduction": 2.96}, "amorphous HfO₂": {"valence": -0.3, "conduction": 6.06}}, "TASK": {"amorphous In₂O₃": {"valence": 0.0, "conduction": 2.02}, "amorphous HfO₂": {"valence": -0.27, "conduction": 5.05}}, "r²SCAN": {"amorphous In₂O₃": {"valence": 0.0, "conduction": 1.12}, "amorphous HfO₂": {"valence": -0.27, "conduction": 4.18}}}, "lowest held charges as the Fermi level rises through the gap of amorphous In₂O₃": {"HSE06": ["+1"], "HISS": ["+1"], "TASK": ["+1"], "r²SCAN": ["+1"]}, "charge_states": [{"charge": "+1", "formation_energy_eV": {"HSE06": -8.39, "HISS": -9.15, "r²SCAN": -7.44}, "in_HSE06": {"net_spin_moment_mu_B": 0, "atoms": [{"atom": "Hf251", "bonds_angstrom": {"O202": 2.004, "O112": 2.017, "O60": 2.084, "O116": 2.101, "O115": 2.15, "O91": 2.183}, "iao_charge": 1.58}, {"atom": "In2", "bonds_angstrom": {"O54": 2.107, "O67": 2.111, "O223": 2.123, "O122": 2.289, "O73": 2.321, "O216": 2.443}, "iao_charge": 1.26, "iao_charge_in_the_clean_stack": 1.25}, {"atom": "O79", "bonds_angstrom": {"In8": 2.113, "In48": 2.15, "In4": 2.206}, "bond_angles_degrees": [102.4, 106.2, 119.3], "iao_charge": -0.81, "iao_charge_in_the_clean_stack": -0.79}], "new_bonds_angstrom": {"In2–O216": 2.44, "O60–Hf251": 2.08, "O91–Hf251": 2.18, "O112–Hf251": 2.02, "O115–Hf251": 2.15, "O116–Hf251": 2.1, "O202–Hf251": 2.0}, "broken_bonds_angstrom": {"In2–O79": 2.71}, "largest_move_of_a_host_atom_angstrom": {"within 5 Å": 0.2, "beyond": 0.25}, "included_correction_for_periodic_images_eV": 0.05, "near_atoms_angstrom": {"Hf251": [0.0, 0.0, 0.0], "O202": [-1.42, -1.41, -0.05], "O112": [-0.52, 1.63, -1.07], "O60": [0.95, -1.07, 1.51], "O116": [-1.07, 0.76, 1.64], "O115": [0.97, -0.75, -1.77], "O91": [1.87, 1.04, 0.45], "Hf153": [-0.36, -0.46, 3.17], "In8": [0.43, 0.96, -3.13], "O239": [-1.68, -0.21, -2.85], "In1": [3.1, 0.29, -1.38], "In29": [-0.67, 3.34, 0.24], "O84": [0.76, -3.34, -0.44], "Hf146": [2.82, 0.01, 2.15], "In13": [2.2, -2.66, 0.85], "O106": [1.36, 0.96, 3.2], "O57": [2.1, 1.83, -2.29], "O79": [1.41, 0.49, -4.94], "In4": [3.02, -1.01, -4.94], "In48": [2.43, 2.28, -5.55], "O223": [-1.63, -0.17, -6.27], "In2": [-0.11, 1.05, -7.11], "O67": [0.88, 2.89, -6.83], "O73": [-1.96, 2.45, -7.07], "O122": [2.1, 0.83, -7.64], "O54": [-0.08, -0.63, -8.38], "O216": [-0.08, 2.04, -9.35]}}, "change of HSE06's formation energy in a cell of twice the area, eV": -0.08}], "to_add_to_HSE06's_formation_energies_eV": {"with In from amorphous In₂O₃ that is in equilibrium with the element O": -3.71, "with Hf from amorphous HfO₂ that is in equilibrium with the element O": 10.39}, "charges_tried_and_not_held": {"HSE06": {"0": "an electron lay in the stack's own empty states, wholly or in part"}, "r²SCAN": {"0": "an electron lay in the stack's own empty states, wholly or in part"}}, "agreement_of_the_functionals": {"formation_energies_of_one_sign": "1 of 1"}, "run_times": ["r²SCAN relaxation in our DFT code, 8 runs (250 atoms): 114 to 1,017 s each on 16 vCPUs (AMD EPYC, Intel Xeon, Intel Xeon 6975P-C).", "search of the defect's forms with the learned potential PET-MAD, 2 runs (250 atoms): 249 to 300 s each on 16 vCPUs (AMD EPYC).", "r²SCAN single point with a search for lower states in our DFT code, 2 runs (250 atoms): 163 to 213 s each on 32 vCPUs (AMD EPYC).", "r²SCAN rough single points on the proposed forms in our DFT code, 2 runs (250 atoms): 82 to 340 s each on 16 vCPUs (AMD EPYC 9755).", "relaxations with a learned potential, and not DFT, 2 runs (250 atoms): 8 to 15 s each on one shared H100.", "HSE06 relaxation in our DFT code (250 atoms): 29 s on one H200.", "HSE06 single point with a search for lower states in our DFT code (250 atoms): 55 s on one H200.", "HSE06 relaxation in our DFT code, 3 runs (250 to 500 atoms): 26 to 71 s each on one H100.", "HSE06 single point with a search for lower states in our DFT code (250 atoms): 60 s on one H100.", "HISS single point with a search for lower states in our DFT code (250 atoms): 108 s on one H100.", "HISS single point with a search for lower states in our DFT code (250 atoms): 83 s on one H200.", "TASK single point with a search for lower states in our DFT code (250 atoms): 21 s on one H100.", "TASK single point with a search for lower states in our DFT code (250 atoms): 154 s on 32 vCPUs (AMD EPYC).", "HSE06 relaxation in our DFT code (500 atoms): 877 s on 60 vCPUs (Intel Xeon)."]}